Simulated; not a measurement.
{"formula": "CaLaCuTeSe2", "space_group": "Cmcm", "property": "band gap", "method": {"name": "HSE06, without phonons or spin–orbit coupling, but for the values that name the coupling", "program": "dft", "known_error": "In our tests on 80 compounds of Cu or Ag, HSE06 missed the measured gap by 0.35 eV on average, and was usually too narrow."}, "notes": ["The change that spin–orbit coupling makes to the gap is from HSE06 made self-consistent with it.", "Coordinates of k are in the reciprocal axes of the conventional cell."], "structure": {"cell": {"a": 4.146, "b": 13.532, "c": 11.687}, "sites": [["Ca", "4c", 0, 0.2209, 0.25], ["La", "4a", 0, 0, 0], ["Cu", "4c", 0, 0.5241, 0.25], ["Te", "4c", 0, 0.9028, 0.25], ["Se", "8f", 0, 0.361, 0.5882]], "relaxed_in": "r²SCAN+rVV10", "starting_structure": "a calculated one from the Open Quantum Materials Database"}, "values": {"band_gap_eV": 1.6, "gap_type": "direct", "valence_top_at": "zone-boundary point k = (0, 1, 0)", "conduction_bottom_at": "zone-boundary point k = (0, 1, 0)", "least_direct_gap_eV": 1.6, "band_gap_with_spin_orbit_eV": 1.52, "least_direct_gap_with_spin_orbit_eV": 1.52}, "ground_state": {"method": "r²SCAN+rVV10", "program": "dft", "energy_above_hull_meV_per_atom": 93, "band_gap_eV": 1.17, "band_gap_with_spin_orbit_eV": 1.12, "magnetic_order": "none"}, "run_times": {"this_property": ["HSE06 single point with band energies, 2 runs (12 atoms): 13 s (12 k-points, bands at 1 k-point) and 35 s (81 k-points, bands at 3 k-points) on 16 vCPUs.", "HSE06+SOC single point with band energies (12 atoms, 12 k-points, bands at 1 k-point): 27 s on 32 vCPUs (AMD EPYC).", "Together these used 27 vCPU-minutes."]}}